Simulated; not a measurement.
{"formula": "La3LuBeS7", "space_group": "P6_3", "property": "refractive index and optical absorption", "method": {"name": "r²SCAN by independent particles, moved to HSE06's gap, without excitons, local fields, phonons or spin–orbit coupling", "program": "dft", "known_error": "In our tests on 54 crystals with direct gaps over 1.2 eV, it missed the refractive index measured below the gap by 3% on average, while Abbe numbers were about a quarter too high, and absorption near the edge was often only half the measured."}, "notes": ["r²SCAN misplaces the f levels of La, so the transitions from or to them are unreliable.", "The onsets share the error of HSE06's gap. In our tests on 150 semiconductors to which it gave 1 to 4 eV, HSE06 missed the measured gap by 0.3 eV on average, and was up to about 1 eV too narrow in ionic ones.", "The remaining notes are on the crystal's structure and ground state.", "The gap in r²SCAN is typically 20 to 30% too narrow, by our tests."], "values": {"refractive_index_at_long_wavelengths": 2.47, "electronic_permittivity": 6.12, "refractive_index_at_589_nm": 2.64, "refractive_index_at_589_nm_by_polarisation": {"across c": 2.63, "along c": 2.65}, "birefringence_at_long_wavelengths": 0.001, "birefringence_at_589_nm": 0.014, "abbe_number": null, "onset_of_direct_absorption_at_1_per_μm_eV": 2.47, "onset_above_band_gap_eV": 0.14, "onset_of_direct_absorption_at_10_per_μm_eV": 3.57, "direct_absorption_at_589_nm_per_μm": 0, "efficiency_of_an_ideal_solar_cell_0.5_μm_thick_by_direct_absorption_percent": 11.5}, "structure": {"cell": {"a": 10.272, "c": 6.22}, "sites": [["La", "6c", 0.1397, 0.3968, 0], ["Lu", "2a", 0, 0, 0.2971], ["Be", "2b", "1/3", "2/3", 0.4118], ["S", "2b", "1/3", "2/3", 0.7585], ["S", "6c", 0.085, 0.2364, 0.5492], ["S", "6c", 0.1151, 0.5944, 0.2806]], "relaxed_in": "r²SCAN", "starting_structure": "a calculated one from the Materials Project"}, "ground_state": {"method": "r²SCAN", "program": "dft", "energy_above_hull_meV_per_atom": 95, "magnetic_order": "none"}, "notes_on_the_results": {"notes": ["Every transition is moved up by 0.57 eV, which makes the least direct gap 2.40 eV, as in HSE06. The band gap in HSE06 is 2.34 eV, and without phonons nothing is absorbed between the two.", "The transition across r²SCAN's least direct gap, at Γ, is weak: its Kane energy 2|p|²/m is 0.31 eV, as a mean over polarisations (0.47 across c and 0.00 along c). That is summed over the 2 transitions within about 0.03 eV of the lowest. The first transition at that point whose mean Kane energy is 1 eV or more lies 1.69 eV higher.", "The polarisations' onsets lie close together: their spread, from where one reaches 1 per μm to where all do, is 0.02 eV.", "Up to 9 eV, the mean ε₂, smoothed, has peaks of 7.5 at 4.6 eV and 8.6 at 6.4 eV.", "The mean index rises by 0.1660 from 656 to 486 nm, for an Abbe number of 9.9, which doesn't count, since the crystal absorbs at or near those wavelengths.", "Sunlight (AM1.5G) offers 8.4 mA/cm² above the band gap of 2.34 eV, of which a film 500 nm thick on a mirror, with no reflection at its front, absorbs 6.1 by direct transitions. With only the radiative loss of a perfect absorber with that gap, a film's efficiency would be 11.5%."]}, "run_times": {"this_property": ["HSE06 single point with band energies (24 atoms, 36 k-points, bands at 3 k-points): 51 s on 32 vCPUs (AMD EPYC).", "r²SCAN single point with independent-particle optics, 2 runs (24 atoms, 45 k-points): 73 s (1 k-point for the optics, 123 empty bands) and 27 min (187 empty bands) on 4 vCPUs (AMD EPYC).", "Together these used 2.3 vCPU-hours."]}}